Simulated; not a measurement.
{"material": "amorphous Si₆₃Ta₃₇ oxide", "family": "silicate, aluminate and oxynitride glasses", "design": {"Al": 0, "Mg": 0, "Sr": 0, "La": 0, "Y": 0, "Sc": 0, "Ta": 37, "Ti": 0, "nitrogen": 0}, "nominal_atomic_percent": {"Si": 19.78, "Ta": 11.62, "O": 68.6}, "method": "A learned potential (a NEP fitted to r²SCAN) cooled 16 melts of about 398 atoms from 3793 K at 7 K/ps in LAMMPS. Anions were kept from pairing in the melts, and any percentage of N in the name is of the anions. The densities and neighbours are the potential's, at 300 K, over the 16 that stayed amorphous. The mean coordination counts the anions around a cation, which lie within 2.1 Å of Si and 2.6 Å of Ta. The neighbours are counted in the same way. The rest are means over small cells, which the potential quenched faster. r²SCAN in the DFT code relaxed the atoms without spin, in a cell whose volume the potential had set, and HSE06 was run on the result. A gap lies between a cell's highest filled and lowest empty levels at Γ, so tail and defect states count. The formation energy is from the elements' crystals and O₂ and N₂ molecules, with no correction. The quench is many orders of magnitude faster than any real melt's, and the glass has no hydrogen or pores, so a deposited film may be denser or lighter. This composition may crystallise or unmix when it is really melted.", "check_against_measurements": {"summary": "This method's density was compared with 56 measurements on bulk silicate, aluminate and oxynitride glasses, of which 23 were new after the potential's last refit. It was 4% low on average and 11% low at worst, in the only glass with Ta, and a change between two glasses was off by 3.7% (root mean square). Only one glass had Ti, and every one with nitrogen also had Mg, Sr, Sc, Y or La. The number density is the same quantity over the known mean mass, so it has the same errors. No deposited film was compared, and nor was any gap, formation energy or coordination number.", "properties": {"density": {"bar": "met", "least_change_taken_as_resolved": "8%"}, "number density": {"bar": "met", "least_change_taken_as_resolved": "8%"}}}, "density_g_per_cm3": {"mean": 3.945, "standard_error": 0.025}, "atoms_per_nm3": {"mean": 63.287, "standard_error": 0.353}, "mean_coordination": {"mean": 4.446, "standard_error": 0.007}, "formation_energy_ev_per_atom": {"mean": -2.92, "standard_error": 0.006}, "r2scan_gap_ev": {"mean": 3.857, "standard_error": 0.244}, "hse06_gap_ev": {"mean": 4.984, "standard_error": 0.242}, "each_glass_density_g_per_cm3": [4.01, 4.012, 3.988, 4.15, 3.869, 4.074, 3.944, 3.83, 3.83, 3.955, 3.778, 3.979, 3.923, 3.814, 3.979, 3.981], "neighbours": {"Si": {"O": {"number": 4.001, "distance_angstrom": 1.624}}, "Ta": {"O": {"number": 5.204, "distance_angstrom": 1.955}}}, "small_cells": {"asked": 6, "relaxed": 6, "with_hse06": 6, "whose_relaxation_ended_early": 0, "with_crystalline_order": 0}, "run_times": ["a learned potential's quench at 7 K/ps in LAMMPS, 4 melts to a run, 4 runs (398 atoms): 2,493 to 5,348 s each on 4 vCPUs (AMD EPYC).", "a learned potential's quench of 6 small cells in LAMMPS (83 atoms): 309 s on 4 vCPUs (AMD EPYC).", "r²SCAN relaxation, 6 runs (76 to 83 atoms): 53 to 117 s each on 16 vCPUs (Intel Xeon).", "r²SCAN single point, 6 runs (76 to 83 atoms): 9 to 12 s each on 16 vCPUs (Intel Xeon).", "HSE06 single point, 6 runs (76 to 83 atoms): 22 to 29 s each on 16 vCPUs (Intel Xeon)."]}